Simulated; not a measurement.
{"formula": "La6Bi2Sb3Te", "space_group": "C2/m", "property": "orbital make-up of the electronic states", "method": {"name": "r²SCAN+rVV10, with Löwdin's projections of the states", "program": "our DFT code", "known_error": "In our tests on 61 crystals, our DFT code and VASP agreed within 0.05 eV on a centre and 1 point on a share nine times in ten, but another choice of orbitals often changes a share by 10 to 60% of itself, and typically moves a centre by 0.1 eV, or by 0.3 for an early metal's d and 0.7 for a metal's p."}, "notes": ["Our DFT code projects the states on free atoms' orbitals, made orthogonal by Löwdin's method, and our own script averages over energy, so counts and shares are approximate.", "A shell's centre is the mean energy of the middle 80% of its filled states, over all its element's atoms, and its marks are the means around their 10% and 90% points. Its count includes its share of the bonds, so a formally empty shell has one too.", "Energies are from the Fermi level, and states are counted down to −12 eV, or −17 for La 5d, Bi 6s, Bi 6p, Sb 5s, Sb 5p, Te 5s and Te 5p. A shell may have gaps between its marks, so its centre is a mean and needn't be a level. Weight in a distant band can pull a mark far out, and the centre too.", "Densities of states are of both spins, and are converged to about 5%, except beside narrow peaks and in dips. Those at the Fermi level are averaged over about 0.1 eV, so beside a steep edge they take in its tail.", "The rest of the states lies in shells that aren't named, such as most elements' outer s, or in no orbital, as between the atoms. Most metals' empty p shells aren't projected on, so their neighbours' counts and shares take in part of that weight.", "The d shell of La is wide enough to take in part of the neighbours' states, so its weight in the filled states and at the Fermi level can be too high.", "The f shell of La is empty in the free atom, so its count is mixed in from other states, and its weight in the filled states and at the Fermi level depends much on the projection.", "These states are calculated without spin–orbit coupling, which would split Bi 6p, Sb 5p and Te 5p."], "values": {"filled_shells": {"La 5d": {"electrons_per_atom": 2.0, "centre_eV": null, "lower_mark_eV": null, "upper_mark_eV": -1.1}, "La 4f": {"electrons_per_atom": 0.2, "centre_eV": -1.76, "lower_mark_eV": -4.3, "upper_mark_eV": -0.7}, "Bi 6s": {"electrons_per_atom": 1.6, "centre_eV": -10.61, "lower_mark_eV": -10.7, "upper_mark_eV": -10.3}, "Bi 6p": {"electrons_per_atom": 3.7, "centre_eV": -2.03, "lower_mark_eV": -3.1, "upper_mark_eV": -1.3}, "Sb 5s": {"electrons_per_atom": 1.5, "centre_eV": -9.05, "lower_mark_eV": -9.2, "upper_mark_eV": -8.9}, "Sb 5p": {"electrons_per_atom": 3.8, "centre_eV": -2.24, "lower_mark_eV": -3.2, "upper_mark_eV": -1.5}, "Te 5s": {"electrons_per_atom": 1.6, "centre_eV": -11.89, "lower_mark_eV": -12.0, "upper_mark_eV": -11.8}, "Te 5p": {"electrons_per_atom": 4.5, "centre_eV": -3.64, "lower_mark_eV": -4.1, "upper_mark_eV": -2.5}}, "states_at_the_fermi_level_per_eV_per_atom": 0.23, "mean_states_per_eV_per_atom_in_ranges_from_the_fermi_level": {"−1.5 to 0 eV": 0.28, "−0.3 to 0 eV": 0.19, "0 to 0.3 eV": 0.34, "0 to 1.5 eV": 0.88}, "shares_at_the_fermi_level_percent": {"La 5d": 74, "La 4f": 10, "Sb 5p": 6, "Bi 6p": 5, "Te 5p": 1, "the rest": 4}, "states_at_the_fermi_level_per_eV_per_atom_of_its_element": {"La 5d": 0.34, "La 4f": 0.046, "Bi 6s": 0.001, "Bi 6p": 0.066, "Sb 5s": 0.001, "Sb 5p": 0.054, "Te 5s": 0.001, "Te 5p": 0.038}}, "structure": {"cell": {"a": 20.189, "b": 4.634, "c": 9.263, "beta": 103.32}, "sites": [["La", "4i", 0.1659, 0, 0.0857], ["La", "4i", 0.1687, 0, 0.5813], ["La", "4i", 0.4989, 0, 0.7556], ["Bi", "4i", 0.3342, 0, 0.1683], ["Sb", "2a", 0, 0, 0], ["Sb", "4i", 0.3342, 0, 0.6662], ["Te", "2c", 0, 0, 0.5]], "relaxed_in": "r²SCAN+rVV10", "starting_structure": "a calculated one from the Alexandria database"}, "ground_state": {"method": "r²SCAN+rVV10", "program": "our DFT code", "energy_above_hull_meV_per_atom": 2, "magnetic_order": "none"}, "notes_on_the_results": {"notes": ["Part of La 5d lies far down, among the s bands, which pull its lower mark down to −7.5 eV, and can pull its centre too, which comes out at −2.54 eV, so neither is given as a value.", "Within 1.5 eV of the Fermi level the density of states, per eV and atom and averaged over about 0.1 eV, is highest (3.51) at the upper end of that range. Within 1.5 eV of the Fermi level it is lowest (0.052) at −0.65 eV."]}, "run_times": {"this_property": ["Our DFT code, r²SCAN+rVV10 single point with density of states (12 atoms, 256 k-points, 1,800-point k-mesh for the density of states): 4.6 min on 16 vCPUs (Intel Xeon)."]}}